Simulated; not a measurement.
{"formula": "Bi2NiSbO8", "space_group": "Cmmm", "property": "magnetic ground state among collinear orders", "method": {"name": "r²SCAN+U (U = 2.4 eV on Ni)", "program": "dft", "known_error": "On oxides and halides with a U in our tests, it told rightly whether a magnet has a net moment or is an antiferromagnet in 158 of 184, missed measured ordered moments by 0.3 μB on average, and gave an order to 10 of 11 that really have none. Its competing phases and elements may have used any of our builds. Put on one zero, their energies agreed within 0.13 meV per atom in nine of ten, but about one magnetic run in fifty ended in another state."}, "notes": ["The moments are spins alone, and a site's is that within a sphere whose radius is about 0.4 of its atom's shortest bond.", "The values with spin–orbit coupling rest on a further run, with no atom moved and the spins started along c. All the others leave it out."], "caution": "Some of these results are doubtful; see the notes after them.", "values": {"magnetic_order": "antiferromagnetic", "kind_of_order_is_decided_in_this_method": false, "net_moment_μB_per_formula_unit": 0.0, "site_moments_μB": {"Ni": [1.68, -1.68]}, "with_spin_orbit": {"sizes_of_spin_moments_μB": {"Ni": 1.68}}, "without_it_on_the_same_k_points": {"sizes_of_spin_moments_μB": {"Ni": 1.69}}, "list_of_orders": [{"order": "the ground state's order (spins opposed in none of the Ni–Ni pairs at 4.81 Å, all at 6.63 Å and none at 6.80 Å)", "energy_meV_per_magnetic_atom": -1.3}, {"order": "parallel spins", "energy_meV_per_magnetic_atom": 0}, {"order": "spins opposed in half of the Ni–Ni pairs at 4.81 Å, all at 6.63 Å and half at 6.80 Å", "energy_meV_per_magnetic_atom": 3.6}, {"order": "spins opposed in half of the Ni–Ni pairs at 4.81 Å, all at 6.63 Å and all at 6.80 Å", "energy_meV_per_magnetic_atom": 11.6}, {"order": "spins opposed in all of the Ni–Ni pairs at 4.81 Å, all at 6.63 Å and none at 6.80 Å", "energy_meV_per_magnetic_atom": 24}]}, "structure": {"cell": {"a": 6.798, "b": 6.8, "c": 6.63}, "sites": [["Bi", "4k", 0, 0, 0.2437], ["Ni", "2b", 0.5, 0, 0], ["Sb", "2c", 0.5, 0, 0.5], ["O", "4i", 0, 0.2038, 0], ["O", "4j", 0, 0.2045, 0.5], ["O", "8o", 0.3158, 0, 0.2648]], "relaxed_in": "r²SCAN+U (U = 2.4 eV on Ni)", "starting_structure": "a calculated one from the Alexandria database"}, "ground_state": {"method": "r²SCAN+U", "program": "dft", "energy_above_hull_meV_per_atom": 74}, "notes_on_the_results": {"notes": ["By their coarse meshes of k-points, the list's energies can be several meV off.", "The magnetic order is undecided, since the lowest states are too close to rank with confidence. One of them has a net moment of 1.7 μB per formula unit, and the values are for another. Spins are parallel out to 4.81 Å, and opposed in all of the Ni–Ni pairs at 6.63 Å and in none at 6.80 Å. The spins form alternating (001) layers, 6.6 Å apart.", "This is the lowest state found from eight collinear starts. The list's distances and energies, per Ni, are from rougher runs with fewer k-points, on the structure relaxed from parallel spins. With the full k-points, and relaxed only where that promised a gain, this state lies 1.5 meV per Ni below parallel spins. Relaxing this order promised next to no gain, so its structure is the one to which the parallel start relaxed. The list leaves out further states, from +12.5 up.", "The electrons with a U may settle in several states, and this is the lowest that a search found in this cell.", "The crystal comes out as a metal with its U, which suits insulators: a U favours moments, and an order of charges or orbitals that would open a gap can be missed."]}}